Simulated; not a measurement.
{"formula": "Ti3Ga2N", "space_group": "P4_132", "property": "Bader charges", "method": {"name": "r²SCAN, with Bader's analysis of the density", "program": "our DFT code", "known_error": "In our tests on over 100 crystals, our DFT code's and VASP's mean charges of an element differed by 0.01 e in the median, and by about 0.3 e at most, in perchlorates, where our DFT code's match a calculation with all the electrons."}, "notes": ["A Bader charge is not an oxidation state: in a salt it's usually smaller, and in an alloy it also counts how the atoms share the space.", "Our own script averages the atoms' charges, and gives any maximum of the density on a bond between two like atoms of a non-metal or metalloid to those atoms.", "Electrons between the atoms, as in an electride, count as an atom's unless the density has a maximum there."], "values": {"mean_charges_e": {"Ti": 1.22, "Ga": -0.9, "N": -1.87}, "mean_basin_volumes_Å3": {"Ti": 10.6, "Ga": 18.2, "N": 11.7}}, "structure": {"cell": {"a": 6.835}, "sites": [["Ti", "12d", 0.125, 0.2098, 0.4598], ["Ga", "8c", 0.0709, 0.0709, 0.0709], ["N", "4a", 0.375, 0.375, 0.375]], "relaxed_in": "r²SCAN", "starting_structure": "a calculated one from the Alexandria database"}, "ground_state": {"method": "r²SCAN", "program": "our DFT code", "energy_above_hull_meV_per_atom": 44, "magnetic_order": "none"}, "run_times": {"this_property": ["Our DFT code, r²SCAN single point with Bader charges (24 atoms, 250 k-points): 60 s on 4 vCPUs (AMD EPYC)."]}}